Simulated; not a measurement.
{"formula": "CrRuO4", "space_group": "I4_1md", "property": "orbital make-up of the electronic states", "method": {"name": "r²SCAN+U (U = 1 eV on Cr), with Löwdin's projections of the states", "program": "our DFT code", "known_error": "In our tests on eleven compounds of Cr to Ni, VASP's U, which acts on other orbitals than our DFT code's, gave the d states 1 to 9 points more of the valence edge, in one made the lowest empty state another band's, and moved the d states' centre up by up to 0.4 eV and the anion's p down by up to 0.6 in the five where those were compared, while another choice of orbitals often changes a share by 10 to 60% of itself."}, "notes": ["Our DFT code projects the states on free atoms' orbitals, made orthogonal by Löwdin's method, and our own script averages over energy, so counts and shares are approximate.", "A shell's centre is the mean energy of the middle 80% of its filled states, over all its element's atoms, and its marks are the means around their 10% and 90% points. Its count includes its share of the bonds, so a formally empty shell has one too.", "What a shell has below the lowest energy that is counted, as in the 2s bands of N, O and F, is left out, so its count can be short.", "Energies are from the Fermi level, and states are counted down to −12 eV. A shell may have gaps between its marks, so its centre is a mean and needn't be a level. Weight in a distant band can pull a mark far out, and the centre too.", "The U lowers the filled states of the shell that it acts on and raises the empty ones, so these figures depend on its size.", "Densities of states are of both spins, and are converged to about 5%, except beside narrow peaks and in dips. Those at the Fermi level are averaged over about 0.1 eV, so beside a steep edge they take in its tail.", "The rest of the states lies in shells that aren't named, such as most elements' outer s, or in no orbital, as between the atoms. Most metals' empty p shells aren't projected on, so their neighbours' counts and shares take in part of that weight.", "The remaining notes are on the crystal's structure and ground state.", "r²SCAN+U can choose the wrong magnetic order, or give one to a crystal that really has none."], "caution": "The crystal's structure or ground state is in some doubt; see the notes after the results.", "values": {"filled_shells": {"Cr 3d": {"electrons_per_atom": 4.0, "centre_eV": -3.1, "lower_mark_eV": -6.4, "upper_mark_eV": -0.8}, "Ru 4d": {"electrons_per_atom": 5.6, "centre_eV": -4.5, "lower_mark_eV": -7.4, "upper_mark_eV": -0.9}, "O 2p": {"electrons_per_atom": 4.9, "centre_eV": -4.26, "lower_mark_eV": -7.0, "upper_mark_eV": -1.4}}, "states_at_the_fermi_level_per_eV_per_atom": 0.065, "mean_states_per_eV_per_atom_in_ranges_from_the_fermi_level": {"−1.5 to 0 eV": 0.48, "−0.3 to 0 eV": 0.077, "0 to 0.3 eV": 0.25, "0 to 1.5 eV": 0.28}, "shares_at_the_fermi_level_percent": {"Ru 4d": 56, "O 2p": 22, "Cr 3d": 18, "the rest": 3}, "states_at_the_fermi_level_per_eV_per_atom_of_its_element": {"Cr 3d": 0.072, "Ru 4d": 0.22, "O 2p": 0.022}}, "structure": {"cell": {"a": 6.441, "c": 5.934}, "sites": [["Cr", "4a", 0, 0, 0], ["Ru", "4a", 0, 0, 0.4889], ["O", "8b", 0, 0.1996, 0.2519], ["O", "8b", 0, 0.1925, 0.7469]], "relaxed_in": "r²SCAN+U (U = 1 eV on Cr)", "starting_structure": "a calculated one from the Alexandria database"}, "ground_state": {"method": "r²SCAN+U", "program": "our DFT code", "energy_above_hull_meV_per_atom": 0, "magnetic_order": "ferrimagnetic"}, "notes_on_the_results": {"notes": ["Within 1.5 eV of the Fermi level the density of states, per eV and atom and averaged over about 0.1 eV, is highest (0.77) at −1.45 eV. Within 1.5 eV of the Fermi level it is lowest (0.053) at −0.05 eV.", "The remaining notes are on the crystal's structure and ground state.", "The electrons with a U may settle in several states, and this is the lowest that a search found in this cell.", "The crystal comes out as a metal with its U, which suits insulators: a U favours moments, and an order of charges or orbitals that would open a gap can be missed.", "The ground state leaves out spin–orbit coupling, which is strong on Ru, and can change or remove the moments, and with them the order and any gap."]}, "run_times": {"this_property": ["Our DFT code, r²SCAN+U single point with density of states (12 atoms, 8×8×8 k-mesh, 15×15×15 k-mesh for the density of states, spin-polarised): 55 s on 16 vCPUs (AMD EPYC)."]}}